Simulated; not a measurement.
{"formula": "CaBi7Ti6O24", "space_group": "P1", "property": "band gap and magnetic moments under pressure", "method": {"name": "r²SCAN, from cells of slightly less and more volume with the shape and atoms relaxed, at 0 K", "program": "dft", "known_error": "In our tests of r²SCAN on nine mostly stiff crystals without moments, the gap's dE/d ln V was on average 1.0 eV from the measured one and its dE/dP 7 meV per GPa, though a soft crystal's error per GPa can be many times that, and those tests say nothing of a magnet's slopes."}, "notes": ["The slopes leave out spin–orbit coupling, which can change them.", "The remaining notes are on the crystal's structure and ground state.", "r²SCAN can choose the wrong magnetic order, or give one to a crystal that really has none."], "caution": "The crystal's structure or ground state is in some doubt; see the notes after the results.", "structure": {"cell": {"a": 5.364, "b": 5.423, "c": 16.91, "alpha": 99.22, "beta": 90.02, "gamma": 89.84}, "sites": [["Ca", "1a", -0.0047, -0.0007, -0.0008], ["Bi", "1a", 0.0006, 0.1613, 0.2616], ["Bi", "1a", 0.0298, 0.3049, 0.5589], ["Bi", "1a", 0.4972, 0.8056, 0.5588], ["Bi", "1a", 0.5259, 0.5089, 0.9928], ["Bi", "1a", 0.5232, 0.6638, 0.2613], ["Bi", "1a", 0.5367, 0.3996, 0.7137], ["Bi", "1a", 0.9917, 0.8965, 0.7126], ["Ti", "1a", 0.0186, 0.6785, 0.3873], ["Ti", "1a", 0.021, 0.3992, 0.8744], ["Ti", "1a", 0.0219, 0.535, 0.1185], ["Ti", "1a", 0.4959, 0.9074, 0.875], ["Ti", "1a", 0.4968, 0.0351, 0.1177], ["Ti", "1a", 0.5078, 0.1796, 0.3876], ["O", "1a", 0.0536, 0.7311, 0.4901], ["O", "1a", 0.1128, 0.4319, 0.0045], ["O", "1a", 0.2028, 0.0837, 0.8726], ["O", "1a", 0.2042, 0.2142, 0.1338], ["O", "1a", 0.2531, 0.9118, 0.3503], ["O", "1a", 0.2549, 0.0791, 0.6317], ["O", "1a", 0.2707, 0.5799, 0.6317], ["O", "1a", 0.2752, 0.4123, 0.3501], ["O", "1a", 0.3049, 0.7234, 0.1384], ["O", "1a", 0.3165, 0.5821, 0.8736], ["O", "1a", 0.4244, 0.9135, 0.0042], ["O", "1a", 0.4712, 0.2297, 0.4905], ["O", "1a", 0.5832, 0.8394, 0.7706], ["O", "1a", 0.5849, 0.0545, 0.2311], ["O", "1a", 0.7381, 0.8813, 0.3658], ["O", "1a", 0.7152, 0.1869, 0.9111], ["O", "1a", 0.7121, 0.2815, 0.0914], ["O", "1a", 0.7558, 0.0777, 0.6319], ["O", "1a", 0.77, 0.5782, 0.6321], ["O", "1a", 0.7941, 0.675, 0.9124], ["O", "1a", 0.7897, 0.3803, 0.3672], ["O", "1a", 0.7963, 0.7727, 0.0937], ["O", "1a", 0.9401, 0.5485, 0.2323], ["O", "1a", 0.9425, 0.343, 0.7694]], "relaxed_in": "r²SCAN", "starting_structure": "a guess, made by putting other elements into another crystal's structure, and relaxing or resizing it with learned potentials"}, "values": {"gap_slope_with_pressure_meV_per_GPa": -16.4, "gap_slope_with_log_volume_eV": 1.39, "least_direct_gap_slope_with_log_volume_eV": 2.26, "log_moment_slope_with_log_volume": null, "hydrostatic_bulk_modulus_GPa": 84.9}, "ground_state": {"method": "r²SCAN", "program": "dft", "energy_above_hull_meV_per_atom": 15, "band_gap_eV": 0.25, "band_gap_with_spin_orbit_eV": 0.25, "magnetic_order": "ferromagnetic", "kind_of_order_is_decided_in_this_method": false}, "notes_on_the_results": {"notes": ["With 1% less and more volume (steps of 0.01 in ln V), and the shape and atoms relaxed, in the same magnetic order, the pressure changes by +0.88 and −0.82 GPa, which is a bulk modulus of 84.9 GPa. Each 1% of volume changes a by 0.18%, b by 0.29% and c by 0.50%, and the angles too.", "The r²SCAN gap changes by −13 meV when squeezed and by +14 meV when stretched, so dE/d ln V is 1.39 eV and dE/dP is −16.4 meV per GPa.", "The least direct gap changes by −21 meV when squeezed and by +24 meV when stretched, so its dE/d ln V is 2.26 eV and its dE/dP is −26.7 meV per GPa.", "The moments are too weak for a slope, at 0.030 μB per atom. From the squeezed cell to the stretched one, the integral of the spin density's size is 0.030, 0.030 and 0.030 μB per atom.", "The remaining notes are on the crystal's structure and ground state.", "The magnetic order is undecided, since the lowest states are too close to rank with confidence.", "The gap depends on the order: in r²SCAN and on the same k-points, another state, with opposed spins and no net moment, has a gap that is 0.18 eV wider.", "The ground state's band edges weren't searched for again with spin–orbit coupling, so its gap with that may be too wide.", "In r²SCAN, a gap as narrow as this crystal's is often half the real one, or less."]}, "run_times": {"this_property": ["r²SCAN relaxation in a fixed cell, 9 runs (38 atoms, 84 k-points, spin-polarised): from 3.9 min (1 step) to 18 min (11 steps) on 16 vCPUs (Intel Xeon), summing to 1.7 h.", "r²SCAN single point with band energies, 3 runs (38 atoms, 84 k-points, bands at 186 k-points, spin-polarised): 6.8 to 7.5 min each on 16 vCPUs (Intel Xeon), summing to 22 min.", "Together these used 33 vCPU-hours."]}}